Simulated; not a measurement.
{"formula": "Ti3Zn2Sn", "space_group": "Cmmm", "property": "orbital make-up of the electronic states", "method": {"name": "r²SCAN, with Löwdin's projections of the states", "program": "our DFT code", "known_error": "In our tests on 61 crystals, our DFT code and VASP agreed within 0.05 eV on a centre and 1 point on a share nine times in ten, but another choice of orbitals often changes a share by 10 to 60% of itself, and typically moves a centre by 0.1 eV, or by 0.3 for an early metal's d and 0.7 for a metal's p."}, "notes": ["Our DFT code projects the states on free atoms' orbitals, made orthogonal by Löwdin's method, and our own script averages over energy, so counts and shares are approximate.", "A shell's centre is the mean energy of the middle 80% of its filled states, over all its element's atoms, and its marks are the means around their 10% and 90% points. Its count includes its share of the bonds, so a formally empty shell has one too.", "In our tests against measurement (in arXiv:1505.05245 and arXiv:2007.11150), r²SCAN put the d states of Zn and Cd 1.6 to 3.2 eV too high.", "Energies are from the Fermi level, and states are counted down to −17 eV. A shell may have gaps between its marks, so its centre is a mean and needn't be a level. Weight in a distant band can pull a mark far out, and the centre too.", "Densities of states are of both spins, and are converged to about 5%, except beside narrow peaks and in dips. Those at the Fermi level are averaged over about 0.1 eV, so beside a steep edge they take in its tail.", "The rest of the states lies in shells that aren't named, such as most elements' outer s, or in no orbital, as between the atoms. Most metals' empty p shells aren't projected on, so their neighbours' counts and shares take in part of that weight.", "These states are calculated without spin–orbit coupling, which would split Sn 5p.", "The remaining notes are on the crystal's structure and ground state.", "r²SCAN can give a metal moments that are too large, or that the real one lacks, and can choose the wrong order."], "structure": {"cell": {"a": 4.018, "b": 12.047, "c": 4.154}, "sites": [["Ti", "2a", 0, 0, 0], ["Ti", "4i", 0, 0.3281, 0], ["Zn", "4j", 0, 0.1744, 0.5], ["Sn", "2c", 0.5, 0, 0.5]], "relaxed_in": "r²SCAN", "starting_structure": "a calculated one from the Alexandria database"}, "values": {"filled_shells": {"Ti 3d": {"electrons_per_atom": 3.1, "centre_eV": -1.82, "lower_mark_eV": -4.4, "upper_mark_eV": -0.5}, "Zn 3d": {"electrons_per_atom": 9.9, "centre_eV": -7.48, "lower_mark_eV": -7.7, "upper_mark_eV": -7.2}, "Sn 5s": {"electrons_per_atom": 1.5, "centre_eV": -8.5, "lower_mark_eV": -10.0, "upper_mark_eV": -4.6}, "Sn 5p": {"electrons_per_atom": 3.5, "centre_eV": -3.54, "lower_mark_eV": -6.5, "upper_mark_eV": -1.4}}, "states_at_the_fermi_level_per_eV_per_atom": 0.24, "mean_states_per_eV_per_atom_in_ranges_from_the_fermi_level": {"−1.5 to 0 eV": 0.58, "−0.3 to 0 eV": 0.29, "0 to 0.3 eV": 0.45, "0 to 1.5 eV": 0.98}, "shares_at_the_fermi_level_percent": {"Ti 3d": 82, "Sn 5p": 5, "Zn 3d": 1, "the rest": 12}, "states_at_the_fermi_level_per_eV_per_atom_of_its_element": {"Ti 3d": 0.4, "Zn 3d": 0.008, "Sn 5s": 0.005, "Sn 5p": 0.068}}, "ground_state": {"method": "r²SCAN", "program": "our DFT code", "energy_above_hull_meV_per_atom": 40, "magnetic_order": "antiferromagnetic"}, "notes_on_the_results": {"notes": ["Within 1.5 eV of the Fermi level the density of states, per eV and atom and averaged over about 0.1 eV, is highest (1.42) at the upper end of that range. Within 1.5 eV of the Fermi level it is lowest (0.24) at the Fermi level."]}, "run_times": {"this_property": ["Our DFT code, r²SCAN single point with density of states (12 atoms, 405 k-points, 2,312-point k-mesh for the density of states, spin-polarised): 1.9 min on 16 vCPUs (AMD EPYC)."]}}